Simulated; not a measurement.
{"formula": "TlCdBr2F", "space_group": "P2_1/m", "property": "band gap", "method": {"name": "HSE06, without phonons or spin–orbit coupling, but for the values that name the coupling", "program": "dft"}, "notes": ["HSE06's band edges were sought on its k-mesh, at points where the ground state's bands lie at or near their edges, and where its own levels pointed to a narrower gap. So a place that symmetry doesn't fix is usually taken from those bands, and is only rough.", "The change that spin–orbit coupling makes to the gap is from HSE06 made self-consistent with it.", "In our tests on five halides of Tl or Pb, HSE06's gap with the coupling was 0.4 to 1.0 eV narrower than the measured one.", "Coordinates of k are in the reciprocal axes of the conventional cell."], "structure": {"cell": {"a": 7.942, "b": 4.042, "c": 9.785, "beta": 121.53}, "sites": [["Tl", "2e", 0.2697, 0.25, 0.1497], ["Cd", "2e", 0.0429, 0.25, 0.6903], ["Br", "2e", 0.2231, 0.25, 0.5034], ["Br", "2e", 0.712, 0.25, 0.1298], ["F", "2e", 0.9395, 0.25, 0.8597]], "relaxed_in": "r²SCAN+rVV10", "starting_structure": "a calculated one from the Alexandria database"}, "values": {"band_gap_eV": 4.22, "gap_type": "indirect", "valence_top_at": "zone-boundary point k = (0, 0, 0.5)", "conduction_bottom_at": "near k = (0.42, 0, −0.53)", "least_direct_gap_eV": 4.26, "least_direct_gap_at": "near k = (0.35, 0, −0.53)", "band_gap_with_spin_orbit_eV": 4.1, "least_direct_gap_with_spin_orbit_eV": 4.15}, "ground_state": {"method": "r²SCAN+rVV10", "program": "dft", "energy_above_hull_meV_per_atom": 50, "band_gap_eV": 3.65, "band_gap_with_spin_orbit_eV": 3.53, "magnetic_order": "none"}, "notes_on_the_results": {"on_the_method": {"known_error": "In our tests on ten ionic halides to which it gave 4 to 6 eV, HSE06 was 1.1 to 2.6 eV narrower than the measured band gap."}}, "run_times": {"this_property": ["HSE06 single point with band energies, 2 runs (10 atoms): 14 s (18 k-points, bands at 4 k-points) and 17 s (30 k-points, bands at 11 k-points) on 16 vCPUs (AMD EPYC).", "HSE06+SOC single point with band energies (10 atoms, 18 k-points, bands at 4 k-points): 54 s on 16 vCPUs (AMD EPYC).", "Together these used 23 vCPU-minutes."]}}